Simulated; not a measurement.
{"formula": "VO2", "space_group": "P1", "property": "band gap and magnetic moments under pressure", "method": {"name": "r²SCAN+U (U = 1 eV on V), from cells of slightly less and more volume with the shape and atoms relaxed, at 0 K", "program": "dft", "known_error": "In our tests of r²SCAN on nine mostly stiff crystals without moments, the gap's dE/d ln V was on average 1.0 eV from the measured one and its dE/dP 7 meV per GPa, though a soft crystal's error per GPa can be many times that, and those tests say nothing of a magnet's slopes."}, "notes": ["The remaining notes are on the crystal's structure and ground state.", "r²SCAN+U can choose the wrong magnetic order, or give one to a crystal that really has none.", "A U can give moments to a compound with one d electron that really has none, as it does the metal SrVO₃, and VO₂, whose ions really pair.", "With a U, an order of the d orbitals can distort a crystal far more than it really does."], "caution": "The crystal's structure or ground state is in some doubt; see the notes after the results.", "values": {"gap_slope_with_pressure_meV_per_GPa": -22.5, "gap_slope_with_log_volume_eV": 3.41, "least_direct_gap_slope_with_log_volume_eV": 2.73, "log_moment_slope_with_log_volume": 0.26, "hydrostatic_bulk_modulus_GPa": 152}, "measured": ["Measured on VO2 (monoclinic M1, P21/c): bulk modulus 194 GPa (single crystal, 300 K, single-crystal XRD equation of state)."], "structure": {"cell": {"a": 4.527, "b": 7.328, "c": 7.349, "alpha": 60.96, "beta": 89.51, "gamma": 89.96}, "sites": [["V", "1a", 0, 0, 0], ["V", "1a", 0.0004, 0.6836, 0.8184], ["V", "1a", 0.4875, 0.601, 0.2102], ["V", "1a", 0.4916, 0.391, 0.688], ["V", "1a", 0.5051, 0.8527, 0.4249], ["V", "1a", 0.5069, 0.2873, 0.1165], ["V", "1a", 0.9883, 0.1641, 0.5202], ["O", "1a", 0.2331, 0.8999, 0.5714], ["O", "1a", 0.2362, 0.1947, 0.732], ["O", "1a", 0.2385, 0.7512, 0.0238], ["O", "1a", 0.2531, 0.0412, 0.1554], ["O", "1a", 0.2626, 0.4765, 0.8712], ["O", "1a", 0.2699, 0.3287, 0.296], ["O", "1a", 0.3213, 0.6066, 0.444], ["O", "1a", 0.7294, 0.2265, 0.9277], ["O", "1a", 0.7292, 0.813, 0.2033], ["O", "1a", 0.7349, 0.6551, 0.6425], ["O", "1a", 0.7393, 0.0944, 0.3472], ["O", "1a", 0.749, 0.5218, 0.0557], ["O", "1a", 0.7506, 0.363, 0.4919], ["O", "1a", 0.8374, 0.9432, 0.7805]], "relaxed_in": "r²SCAN+U (U = 1 eV on V)", "starting_structure": "a calculated one from the Open Quantum Materials Database"}, "ground_state": {"method": "r²SCAN+U", "program": "dft", "energy_above_hull_meV_per_atom": 33, "band_gap_eV": 0.42, "magnetic_order": "ferromagnetic"}, "notes_on_the_results": {"notes": ["With 2% less and more volume (steps of 0.02 in ln V), and the shape and atoms relaxed, in the same magnetic order, the pressure changes by +3.26 and −2.83 GPa, which is a bulk modulus of 152 GPa. Each 1% of volume changes a by 0.48%, b by 0.25% and c by 0.22%, and the angles too.", "The r²SCAN+U gap changes by −67 meV when squeezed and by +70 meV when stretched, so dE/d ln V is 3.41 eV and dE/dP is −22.5 meV per GPa.", "The least direct gap changes by −58 meV when squeezed and by +51 meV when stretched, so its dE/d ln V is 2.73 eV and its dE/dP is −17.9 meV per GPa.", "The integral of the spin density's size, which is 0.43 μB per atom, changes by −0.53% when squeezed and by +0.52% when stretched, so d ln m/d ln V is 0.26. The net moment doesn't change.", "The remaining notes are on the crystal's structure and ground state.", "The crystal's relaxation began in space group P3 with 21 atoms in the primitive cell, and didn't keep that symmetry.", "The crystal lies 33 meV per atom above another structure of this formula, one from our own calculations in space group P2_1/c.", "Another structure of this formula, a measured one (COD 3000344) in space group P2_1/c, lies 24 meV per atom below the crystal."]}, "run_times": {"this_property": ["r²SCAN+U relaxation in a fixed cell, 9 runs (21 atoms, 200 k-points, spin-polarised): from 67 s (1 step) to 4.3 min (7 steps) on 16 vCPUs (AMD EPYC), summing to 33 min.", "r²SCAN+U single point with band energies, 3 runs (21 atoms, 200 k-points, bands at 83 k-points, spin-polarised): 54 to 71 s each on 16 vCPUs (AMD EPYC), summing to 3.2 min.", "Together these used 9.7 vCPU-hours."]}}